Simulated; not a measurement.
{"formula": "MgNbRhIr", "space_group": "F-43m", "property": "orbital make-up of the electronic states", "method": {"name": "r²SCAN, with Löwdin's projections of the states", "program": "our DFT code", "known_error": "In our tests on 61 crystals, our DFT code and VASP agreed within 0.05 eV on a centre and 1 point on a share nine times in ten, but another choice of orbitals often changes a share by 10 to 60% of itself, and typically moves a centre by 0.1 eV, or by 0.3 for an early metal's d and 0.7 for a metal's p."}, "notes": ["Our DFT code projects the states on free atoms' orbitals, made orthogonal by Löwdin's method, and our own script averages over energy, so counts and shares are approximate.", "A shell's centre is the mean energy of the middle 80% of its filled states, over all its element's atoms, and its marks are the means around their 10% and 90% points. Its count includes its share of the bonds, so a formally empty shell has one too.", "Energies are from the Fermi level, and states are counted down to −12 eV, or −17 for Nb 4d. A shell may have gaps between its marks, so its centre is a mean and needn't be a level. Weight in a distant band can pull a mark far out, and the centre too.", "Densities of states are of both spins, and are converged to about 5%, except beside narrow peaks and in dips. Those at the Fermi level are averaged over about 0.1 eV, so beside a steep edge they take in its tail.", "The rest of the states lies in shells that aren't named, such as most elements' outer s, or in no orbital, as between the atoms. Most metals' empty p shells aren't projected on, so their neighbours' counts and shares take in part of that weight.", "These states are calculated without spin–orbit coupling, which would split Ir 5d."], "caution": "The crystal's structure or ground state is in some doubt; see the notes after the results.", "values": {"filled_shells": {"Nb 4d": {"electrons_per_atom": 4.2, "centre_eV": -3.7, "lower_mark_eV": -5.6, "upper_mark_eV": -1.0}, "Rh 4d": {"electrons_per_atom": 8.4, "centre_eV": -3.27, "lower_mark_eV": -5.1, "upper_mark_eV": -1.5}, "Ir 5d": {"electrons_per_atom": 8.1, "centre_eV": -3.63, "lower_mark_eV": -5.2, "upper_mark_eV": -1.9}}, "states_at_the_fermi_level_per_eV_per_atom": 0.81, "mean_states_per_eV_per_atom_in_ranges_from_the_fermi_level": {"−1.5 to 0 eV": 0.34, "−0.3 to 0 eV": 0.74, "0 to 0.3 eV": 0.78, "0 to 1.5 eV": 0.94}, "shares_at_the_fermi_level_percent": {"Rh 4d": 36, "Nb 4d": 31, "Ir 5d": 21, "the rest": 12}, "states_at_the_fermi_level_per_eV_per_atom_of_its_element": {"Nb 4d": 1.01, "Rh 4d": 1.16, "Ir 5d": 0.68}}, "structure": {"cell": {"a": 6.273}, "sites": [["Mg", "4a", 0, 0, 0], ["Nb", "4b", 0.5, 0.5, 0.5], ["Rh", "4c", 0.25, 0.25, 0.25], ["Ir", "4d", 0.75, 0.75, 0.75]], "relaxed_in": "r²SCAN", "starting_structure": "a calculated one from the Alexandria database"}, "ground_state": {"method": "r²SCAN", "program": "our DFT code", "energy_above_hull_meV_per_atom": 41, "magnetic_order": "none", "kind_of_order_is_decided_in_this_method": false}, "notes_on_the_results": {"notes": ["Within 1.5 eV of the Fermi level the density of states, per eV and atom and averaged over about 0.1 eV, is highest (1.59) at the upper end of that range. Within 1.5 eV of the Fermi level it is lowest (0.048) at −0.60 eV.", "The remaining notes are on the crystal's structure and ground state.", "The magnetic order is undecided, since the lowest states are too close to rank with confidence."]}, "run_times": {"this_property": ["Our DFT code, r²SCAN single point with density of states (4 atoms, 10×10×10 k-mesh, 18×18×18 k-mesh for the density of states): 17 s on 4 vCPUs (AMD EPYC)."]}}